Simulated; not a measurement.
{"property": "adsorption energy", "adsorbate": "W(NtBu)2(NMe2)2", "adsorbate_name": "bis(tert-butylimido)bis(dimethylamido)tungsten", "adsorbate_formula": "C12H30N4W", "surface": "bare hexagonal La₂O₃(0001)", "series": ["Adsorption of compounds of W on bare hexagonal La₂O₃(0001), changing the ligands", "Adsorption of W(NtBu)2(NMe2)2 on bare oxides, changing the oxide"], "definition": "The energy of the slab with one adsorbate, less those of the relaxed clean slab and the free adsorbate, so that a negative one means binding. It has no zero-point, thermal or spin–orbit term.", "method": "Plane-wave PAW DFT, with a dipole correction and Gaussian smearing of 0.01 eV, extrapolated to none. r²SCAN+rVV10 relaxed the slabs at a cutoff of 570 eV with the Γ point. rev-vdW-DF2, RPBE-D3, HSE06-D3 and ωB97M-V are self-consistent single points on those structures, at 510 eV (570 for ωB97M-V). D3 is the dftd3 library's, with zero damping for RPBE and Becke–Johnson damping for HSE06. The free adsorbate is in a box, at Γ, relaxed from a conformer that the learned potential OrbMol chose. The DFT code's cutoffs are the middle of a smooth edge, and its single points have its search for lower electronic states. The slab's runs have no spin, and that with the adsorbate was tested for a magnetic state.", "slab": "The slab was cut from the bulk crystal, with 2 layers of five planes, of which the lowest is held. Its back is bare and relaxed. Its pattern was then repeated in a wider cell. Its cell has 72 O and 48 La, and one adsorbate on one side, which is 0.62 per nm².", "search": "The learned potential PET-MAD with D3 and another learned potential proposed poses from 240 starts and 48 further moves. DFT took a few steps in 10 trials, and went on to relax 5. The search was for the whole molecule, and didn't look for its reactions, whose products may lie much lower. Starts were put in contact, so a barrier may lie between the gas and a structure here.", "known_errors": "Against 25 measured energies of small molecules on bare MgO, TiO₂ and ZnO, r²SCAN+rVV10 passed our check. It missed them by 0.12 eV on average (20% of their mean), always binding too strongly, and changes between like cases by 0.08 eV (23%). The other methods' errors in the energies were 9% in rev-vdW-DF2, 17% in RPBE-D3, 24% in HSE06-D3 and 19% in ωB97M-V. None of those adsorbates had W, so this case counts as unchecked. In 76 adsorptions of molecules on silicon and, less often, its oxide and nitride, mostly weak ones, the mean differences from our values corrected to CCSD(T) were 8% (0.05 eV) for r²SCAN+rVV10, 10% for rev-vdW-DF2, 12% for ωB97M-V, 15% for RPBE-D3 and 17% for HSE06-D3. In 70 random cases, two searches that were at least as thorough as this one differed by over 0.05 eV in five (by up to 1.2 eV, or about 50%), and in a sixth only one of them found a minimum with the molecule whole. So a lower structure is missed in a few per cent or more. In 25 cases, 1.3 to 2 times the area moved the energy by 0.02 eV on average (1%), and 0.19 at most. In 27 cases on nine crystalline faces, a slab half as thick again moved it by 0.01 eV on average (1%) and 0.08 at most, but on rutile TiO₂(110) the thickness moved it by up to 0.3 eV (12%).", "adsorption_energy_eV": {"r²SCAN+rVV10": -2.24, "rev-vdW-DF2": -1.73, "RPBE-D3": -1.57, "HSE06-D3": -2.63, "ωB97M-V": -2.36}, "agreement": "The 5 functionals agree on the sign. They span 1.06 eV, or 47% of r²SCAN+rVV10's value.", "log10_of_the_desorption_rate_per_s": {"about": "Only an estimate, which takes the binding energy for the barrier. Its prefactor of 1e16 per second is assumed, and could be off by two or three powers of ten. Each 0.1 eV of error in the energy is about another, and r²SCAN+rVV10 mostly binds too strongly, so the true rate is probably higher, and may lie outside the range. A reaction may come first.", "150 °C": {"r²SCAN+rVV10": -11, "range_over_the_functionals": [-15, -3]}, "300 °C": {"r²SCAN+rVV10": -4, "range_over_the_functionals": [-7, 2]}}, "in_r²SCAN+rVV10": {"geometry": {"about": "A bond here is a distance within 0.4 Å of the sum of two covalent radii, or 0.3 Å with H.", "binding": "Its W is bonded to 1 O of the surface; 3 of its N are each bonded to 1 La of the surface.", "bonds_to_the_surface": {"adsorbate W (which had bonds to 4 N) to surface O (which had bonds to 3 La)": {"ang": [2.05], "bond_index_ICOBI": [0.53]}, "adsorbate N (which had bonds to 2 C and 1 W) to surface La (which had bonds to 6 O)": {"ang": [2.71, 2.72], "bond_index_ICOBI": [0.32, 0.3]}, "adsorbate N (which had bonds to 1 C and 1 W) to surface La (which had bonds to 6 O)": {"ang": [2.83], "bond_index_ICOBI": [0.28]}}, "height_of_its_lowest_N_over_the_outermost_O_ang": 2.02, "its_most_changed_bonds_free_and_adsorbed_ang": {"W–N": [[1.965, 2.118], [1.965, 2.114], [1.766, 1.802], [1.766, 1.777]], "C–N": [[1.437, 1.468], [1.45, 1.463], [1.45, 1.462], [1.451, 1.46]], "C–H": [[1.088, 1.101], [1.088, 1.098], [1.099, 1.09], [1.088, 1.095]]}, "largest_move_in_the_slab_but_for_H_ang": {"O": 0.37}, "shortest_distance_to_its_periodic_images_ang": 5.85}, "parts_of_the_energy_eV": {"straining_the_slab": 0.48, "straining_the_adsorbate": 1.79, "between_its_periodic_images_without_the_slab": -0.01, "joining_the_two_in_those_shapes": -4.49}, "rVV10's_term_within_the_whole_eV": -1.11, "bader_charges_e": {"net_on_the_adsorbate's_atoms": -0.12, "at_its_closest_bonds_before_and_after": {"adsorbate W (which had bonds to 4 N)": [2.5, 2.55], "surface O (which had bonds to 3 La)": [-1.38, -1.34], "adsorbate N (which had bonds to 2 C and 1 W)": [-1.22, -1.2], "adsorbate N (which had bonds to 1 C and 1 W)": [-1.24, -1.2]}}, "dipole_of_the_free_adsorbate_debye": 0.48, "shift_of_the_vacuum_level_on_adsorption_eV": -0.31, "other_relaxed_structures": [{"binding": "Its W is bonded to 1 O of the surface; 2 of its N are each bonded to 1 La of the surface.", "closest_bonds": ["adsorbate W (which had bonds to 4 N) to surface O (which had bonds to 3 La), 2.02 Å", "adsorbate N (which had bonds to 2 C and 1 W) to surface La (which had bonds to 6 O), 2.62 Å"], "energy_from_the_same_zero_eV": -2.22}], "structure": {"about": "In Å, from the slab's nearest atom, with z along the outward normal.", "cell_ang": [[13.609, 0.0, 0.0], [-6.805, 11.786, 0.0], [0.0, 0.0, 34.0]], "adsorbate": ["W -0.08 0.21 2.04", "C -0.66 -0.85 5.88", "C 0.61 -0.51 5.09", "C 1.55 -1.72 5.11", "C 1.32 0.67 5.79", "N 0.25 -0.13 3.75", "H -1.16 -1.72 5.44", "H -1.36 -0.02 5.87", "H -0.41 -1.09 6.92", "H 2.48 -1.50 4.58", "H 1.81 -1.98 6.14", "H 1.09 -2.58 4.64", "H 0.67 1.55 5.83", "H 2.23 0.94 5.25", "H 1.59 0.39 6.81", "C -1.20 2.76 4.19", "C -1.89 2.59 2.84", "C -3.31 2.06 3.06", "C -1.96 3.95 2.15", "N -1.16 1.65 1.98", "H -1.15 1.81 4.71", "H -0.18 3.14 4.06", "H -1.76 3.47 4.80", "H -3.79 1.89 2.09", "H -3.29 1.12 3.62", "H -3.90 2.79 3.62", "H -0.96 4.33 1.94", "H -2.50 4.67 2.77", "H -2.50 3.87 1.20", "C 2.07 2.29 2.05", "N 1.88 0.89 1.67", "C 2.96 0.11 2.27", "H 3.07 2.63 1.74", "H 1.31 2.92 1.57", "H 1.98 2.43 3.13", "H 3.93 0.40 1.83", "H 2.83 -0.96 2.08", "H 3.03 0.27 3.35", "C -0.64 -2.72 2.39", "N -1.26 -1.54 1.80", "C -2.60 -1.41 2.38", "H -0.68 -2.69 3.49", "H 0.41 -2.81 2.08", "H -1.15 -3.64 2.05", "H -2.56 -1.24 3.47", "H -3.18 -2.32 2.20", "H -3.13 -0.58 1.93"], "nearest_atoms_of_the_slab": ["O 0.00 0.00 0.00", "O 3.46 2.08 -0.68", "O -3.51 2.03 -0.41", "O 0.00 4.03 -0.44", "O 3.37 -1.92 -0.33", "La -1.21 -1.93 -0.87", "La 2.27 0.10 -0.90", "O -0.02 -3.90 -0.44", "O -3.51 -1.93 -0.50", "O -3.46 5.99 -0.34", "La -1.21 2.04 -0.82", "La 2.24 4.04 -1.01", "La -4.59 4.04 -0.96", "La -1.20 5.98 -0.95", "La -4.60 0.06 -1.01", "O 6.80 0.06 -0.28", "O -2.32 4.00 -2.43", "La 5.75 2.03 -0.98", "La 2.24 -3.84 -1.00", "La -1.19 -5.86 -0.94", "La -4.62 -3.92 -0.96", "O 3.35 5.94 -0.27"]}}, "orbital_levels_from_the_vacuum_eV": {"about": "A thin slab's edges differ from a thick crystal's, and may be those of either face. An empty level within 1.2 eV of the vacuum is left out.", "r²SCAN+rVV10": {"clean_slab_over_the_whole_zone": {"highest_filled": -5.74, "lowest_empty": -1.34}, "free_adsorbate": {"highest_filled": -4.67}, "clean_slab_on_the_mesh": {"highest_filled": -5.8, "lowest_empty": -1.34}, "with_the_adsorbate_on_the_mesh": {"highest_filled": -4.91, "shares_of_those_on_the_adsorbate": [0.9]}}, "HSE06": {"clean_slab_over_the_whole_zone": {"highest_filled": -6.36}, "free_adsorbate": {"highest_filled": -5.24}, "clean_slab_on_the_mesh": {"highest_filled": -6.44}, "with_the_adsorbate_on_the_mesh": {"highest_filled": -5.49, "shares_of_those_on_the_adsorbate": [0.91]}}}, "runs_below": "They are those on the slab with its adsorbate, and any that ran out of memory. The references' had like inputs, and are left out with their warnings. The first steps were stopped after six on purpose, which the DFT code can call a failure.", "run_times": ["relaxations with a learned potential, and not DFT (167 atoms): 40 s on one shared H100.", "search for poses with the learned potential PET-MAD-S 1.6.0 and D3 (167 atoms): 1,945 s on 16 vCPUs (Intel Xeon).", "r²SCAN+rVV10 first steps from several poses in the DFT code, 3 runs (167 atoms): 508 to 1,825 s each on 8 vCPUs (Intel Xeon).", "r²SCAN+rVV10 relaxation, 5 runs (167 atoms): 94 to 1,038 s each on 8 vCPUs (AMD EPYC, Intel Xeon).", "r²SCAN+rVV10 single point, 2 runs (167 atoms): 306 to 1,477 s each on 16 vCPUs (AMD EPYC, Intel Xeon).", "run in the DFT code that needed more memory, 4 runs: 147 to 1,659 s each on 8 vCPUs (AMD EPYC, Intel Xeon).", "rev-vdW-DF2 and RPBE single points (167 atoms): 319 s on 8 vCPUs (Intel Xeon).", "HSE06 single point (167 atoms): 426 s on 16 vCPUs (AMD EPYC).", "ωB97M-V single point (167 atoms): 1,711 s on 16 vCPUs (Intel Xeon)."]}